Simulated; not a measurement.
{"material": "amorphous Ta₆₁Zr₃₉ oxide", "nominal_atomic_percent": {"O": 69.74, "Ta": 18.46, "Zr": 11.8}, "how_its_cells_were_made": "The learned potential PET-MAD-S 1.6 cooled 6 melts of about 98 atoms (starting temperature 4100 to 4500 K) at 91 to 99 K/ps, with its pressure corrected to DFT's, to 45% of their starting temperature, and then to 300 K in a few ps. VASP, in r²SCAN+rVV10 without spin, then relaxed each glass's atoms and volume at 0 K. Springs kept the hot anions from pairing. So fast a quench leaves more disorder than a real glass has, and the composition may really crystallise or unmix.", "cell": "Number 4 of 6. One cell's values scatter about the glass's.", "atoms_in_the_cell": {"O": 67, "Ta": 18, "Zr": 11}, "structure": {"method": "A learned potential's quench, last relaxed in r²SCAN+rVV10 by our DFT code.", "cubic_cell_side_angstrom": 10.896, "positions_angstrom": {"O": [[1.31, 6.6, 3.93], [6.82, 7.38, 6.11], [1.1, 10.3, 4.33], [4.8, 4.78, 5.92], [6.49, 2.91, 0.4], [6.68, 9.89, 10.86], [3.17, 4.95, 3.82], [10.46, 3.18, 4.39], [1.31, 4.31, 2.16], [6.21, 0.88, 3.0], [1.95, 2.85, 4.27], [9.73, 10.25, 0.16], [8.94, 6.49, 8.51], [0.67, 0.26, 8.59], [9.61, 5.62, 6.17], [1.29, 2.52, 0.16], [8.59, 9.35, 7.33], [0.22, 3.2, 8.01], [6.43, 9.8, 5.16], [1.93, 0.99, 2.64], [10.18, 8.71, 2.42], [4.31, 10.36, 1.91], [8.45, 0.91, 8.75], [3.23, 6.42, 8.24], [2.77, 1.89, 9.15], [2.93, 2.54, 6.74], [9.89, 2.93, 1.29], [2.89, 9.54, 8.77], [3.32, 6.51, 1.5], [7.73, 3.17, 3.43], [0.7, 1.23, 6.03], [6.19, 10.7, 8.03], [4.47, 0.32, 10.31], [10.1, 4.7, 9.98], [4.12, 2.08, 1.14], [4.96, 8.53, 7.47], [10.7, 6.08, 1.04], [6.86, 1.41, 6.03], [3.33, 7.05, 5.63], [1.71, 5.18, 10.41], [10.44, 8.73, 8.99], [7.0, 8.4, 9.01], [6.98, 7.46, 1.85], [5.05, 7.45, 3.73], [8.78, 7.62, 0.06], [4.77, 7.76, 10.42], [5.93, 5.34, 8.18], [0.44, 6.22, 8.08], [2.43, 8.55, 3.09], [1.84, 10.56, 0.26], [8.39, 3.36, 6.59], [7.81, 6.13, 3.89], [0.8, 7.99, 6.26], [7.96, 1.0, 1.28], [3.95, 10.75, 4.69], [4.75, 2.42, 4.56], [10.1, 5.4, 3.49], [8.2, 4.89, 1.37], [7.9, 3.63, 8.99], [4.32, 4.83, 10.28], [6.74, 5.78, 10.53], [1.71, 4.85, 5.93], [9.98, 0.7, 3.2], [9.38, 8.19, 4.97], [5.7, 2.57, 8.54], [7.76, 9.6, 2.89], [1.59, 7.76, 10.28]], "Ta": [[0.34, 4.07, 0.52], [8.04, 3.04, 1.61], [1.4, 1.85, 7.76], [1.92, 6.49, 6.84], [2.81, 1.37, 0.06], [6.78, 7.57, 10.86], [0.63, 1.39, 4.17], [5.67, 0.77, 4.69], [7.36, 2.08, 7.77], [0.95, 4.63, 3.93], [6.01, 4.18, 9.66], [3.53, 3.57, 5.32], [3.33, 6.81, 3.41], [3.15, 6.33, 10.5], [6.72, 9.2, 6.95], [1.28, 9.63, 9.62], [9.14, 10.42, 1.99], [2.96, 10.38, 3.14]], "Zr": [[8.55, 9.91, 9.46], [0.31, 8.45, 4.15], [4.93, 9.56, 9.31], [6.99, 7.98, 3.96], [5.06, 6.51, 6.88], [10.52, 6.78, 10.01], [8.71, 4.42, 4.73], [9.5, 4.56, 7.99], [9.75, 7.59, 6.95], [9.01, 6.54, 2.04], [5.8, 0.76, 0.97]]}}, "density": {"method": "The volume that VASP's r²SCAN+rVV10 gave after the learned potential's quench.", "known_error": "It was 4% from the measured density (root mean square) in 45 oxide glasses and dense films.", "g_per_cm3": 6.85}, "thermal_conductivity": {"method": "Calculated by the harmonic theory of Allen and Feldman, in r²SCAN+rVV10 without spin, by our plane-wave PAW DFT code. That relaxed the cell's atoms again at its volume, to 0.003 eV/Å, and found its force constants by perturbation theory, at 500 eV and Γ. They were interpolated to 4×4×4 wavevectors, with the long-ranged forces of the Born charges. A mode's diffusivity sums its couplings to the others by the heat flux, and we gave that sum's delta function a Gaussian's standard deviation of 1.2 meV, which is four spacings of the lower half of the modes. The modes have Bose–Einstein statistics, and the structure is frozen at every temperature. Anharmonicity, the long free paths of sound waves, any electrons' heat and a film's interfaces are left out.", "known_error": "It usually reads low, and it failed its check on films. For about 55 bulk oxide glasses at room temperature, it gave a median 0.8 of the measured value, and 0.65 to 1.1 for eight in ten. About a quarter of those were measured as diffusivities, which we multiplied by our own heat capacities. For 19 oxide and nitride films the median was 0.8 too, but that range was 0.5 to 1.6, and it predicted the changes between one laboratory's films no better than assuming none. In–Zn and In–Ga–Zn oxides read 0.45 to 0.75, and no oxide of Hf or Zr could be checked. Other temperatures are nearly unchecked, and the cold values can be much lower still, as Si₃N₄'s was at 100 K.", "at_300_k_w_per_m_k": 0.784, "along_x_y_and_z_at_300_k_w_per_m_k": [0.76, 0.79, 0.801], "by_temperature_w_per_m_k": {"100 K": 0.39, "150 K": 0.54, "200 K": 0.648, "250 K": 0.726, "300 K": 0.784, "400 K": 0.858, "500 K": 0.9, "600 K": 0.927}}, "dielectric_response": {"method": "Perturbation theory in r²SCAN+rVV10 by our DFT code, on a shifted 2×2×2 mesh, with the ions' part from the harmonic modes at Γ. One soft mode can dominate that part in a cell.", "known_error": "These weren't themselves checked against measurements. In 356 oxide cells both constants were a median 2% above those of a method in VASP, whose static constant erred by about 25% against measured oxides. That one was 1.6 to 1.8 times too high for five of nine films with much La or Zr, and only 0.4 to 0.6 of the four highest measured constants, those of Nb₂O₅, SrTa₂O₆, LaLuO₃ and a bismuth borate.", "electronic_dielectric_constant": 4.44, "static_dielectric_constant": 26.3, "mean_born_charges_e": {"O": -2.54, "Ta": 6.22, "Zr": 5.29}}, "run_times": ["r²SCAN+rVV10 relaxation, perturbation theory with a field and Allen–Feldman sums in our DFT code (96 atoms): 492 s on 16 vCPUs (AMD EPYC)."]}